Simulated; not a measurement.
{"formula": "Cs2U(PO4)2", "space_group": "P-3m1", "property": "phonon spectrum", "method": {"name": "harmonic phonons by finite displacements in r²SCAN+U", "program": "Our DFT code for the forces and phonopy 4.13 for the dynamical matrices, with our own scripts for the force constants, their interpolation and the sums", "known_error": "In our tests of r²SCAN, 11 of 136 crystals with a measured structure had an imaginary mode, and in 7 crystals whose lowest mode was at 20i to 73i cm⁻¹, VASP's lay within 9 cm⁻¹ of it. Those tests had phonopy's usual interpolation, and not this one, which hasn't been tested against measurement. It's least sure for the softest sound waves, which it can make too stiff or too soft, above all in layers, chains or molecules."}, "notes": ["Its magnetic state has less symmetry than its space group, as has any distortion that comes with it, which can split modes, and where it makes two kinds of one named point, the softer is listed.", "The LO–TO splitting is from Born charges and ε∞ found by perturbation theory in our DFT code with PBEsol+U, on the crystal as relaxed in PBEsol+U, with a U of 4 eV on uranium, so the longitudinal modes and the highest frequency are less sure than the rest.", "The optical frequencies at Γ are without the shift of the longitudinal modes.", "The zone's boundary is listed only where a wave doubles the cell.", "A negative frequency is an imaginary one.", "Wavevectors q are in the reciprocal axes of the conventional cell.", "The vibrations are calculated without spin–orbit coupling, which can shift them with such heavy atoms.", "The remaining notes are on the crystal's structure and ground state.", "The ground state's moments on uranium are the spins alone, without the orbital moments that spin–orbit coupling brings. The real moments on uranium, and their order, may be quite different, or they may vanish.", "In our tests on UO₂, CeO₂ and CeF₃, the gap in r²SCAN+U was about 1 to 3 eV too narrow (against the measured gaps in Chen and Kaltsoyannis, J. Phys. Chem. C 126, 11426, 2022; Lukens et al., Chemical Science, 2023; and Itoh et al., Journal of Luminescence, 2009).", "r²SCAN+U can choose the wrong magnetic order, or give one to a crystal that really has none."], "caution": "Some of these results are doubtful; see the notes after them.", "structure": {"cell": {"a": 5.689, "c": 9.5}, "sites": [["Cs", "2d", "1/3", "2/3", 0.3362], ["U", "1a", 0, 0, 0], ["P", "2d", "1/3", "2/3", 0.8054], ["O", "2d", "1/3", "2/3", 0.6466], ["O", "6i", 0.186, 0.814, 0.8629]], "relaxed_in": "r²SCAN+U (U = 1 eV on uranium)", "starting_structure": "a guess, made by putting other elements into another crystal's structure, and relaxing or resizing it with learned potentials"}, "values": {"has_imaginary_modes": null, "highest_frequency_cm-1": 1177, "optical_frequencies_at_gamma_cm-1": [-15, 24, 34, 58, 58, 67, 68, 70, 77, 106, 117, 124, 152, 154, 190, 201, 229, 237, 366, 373, 389, 392, 518, 533, 576, 577, 578, 578, 899, 901, 933, 943, 990, 1016, 1110, 1166], "highest_longitudinal_frequency_at_gamma_cm-1": 1174, "frequencies_at_zone_boundary_cm-1": {"A": [-15, 18, 18, 22, 33, 51, 52, 53, 68, 69, 70, 72, 107, 118, 126, 152, 154, 190, 201, 235, 272, 366, 373, 389, 392, 526, 532, 576, 577, 578, 578, 899, 901, 933, 943, 1002, 1017, 1165, 1177], "M": [16, 47, 49, 50, 54, 56, 63, 66, 68, 85, 102, 127, 128, 138, 154, 160, 161, 186, 190, 226, 230, 360, 380, 382, 389, 515, 524, 575, 581, 592, 594, 899, 936, 953, 982, 990, 1098, 1123, 1139], "L": [19, 37, 38, 55, 56, 59, 65, 67, 68, 82, 106, 127, 129, 141, 154, 160, 161, 185, 194, 217, 231, 360, 380, 383, 388, 515, 523, 575, 581, 591, 594, 900, 936, 953, 984, 987, 1096, 1116, 1148]}, "dispersion_cm-1": {"(ζ, 0, 0)": {"ζ = 0": [-15, 0, 0, 0, 24, 34, 58, 58, 67, 70, 72, 77, 106, 117, 125, 152, 154, 198, 229, 237, 269, 368, 374, 389, 392, 518, 533, 576, 578, 578, 580, 899, 901, 941, 990, 1016, 1066, 1110, 1166], "ζ = 1/4*": [25, 30, 36, 54, 56, 57, 62, 65, 67, 77, 84, 87, 122, 130, 137, 152, 170, 198, 213, 217, 254, 366, 375, 386, 388, 513, 528, 575, 581, 585, 589, 900, 928, 943, 986, 998, 1089, 1111, 1154], "ζ = 1/2": [23, 45, 46, 50, 54, 56, 63, 66, 69, 96, 106, 127, 136, 136, 150, 166, 169, 189, 194, 220, 227, 362, 378, 382, 385, 516, 522, 575, 582, 592, 594, 901, 943, 954, 981, 988, 1098, 1122, 1138]}, "(ζ, ζ, 0)": {"ζ = 0": [-15, 0, 0, 0, 24, 34, 58, 58, 67, 70, 72, 77, 107, 117, 124, 152, 154, 201, 229, 237, 267, 369, 373, 389, 392, 518, 533, 576, 578, 578, 580, 899, 901, 943, 990, 1016, 1064, 1110, 1166], "ζ = 1/3*": [41, 54, 55, 58, 60, 61, 63, 68, 81, 102, 105, 112, 142, 146, 147, 165, 167, 188, 206, 208, 215, 365, 375, 376, 388, 517, 519, 571, 576, 597, 598, 933, 936, 944, 984, 985, 1115, 1116, 1120], "ζ = 1/2": [16, 47, 49, 50, 54, 56, 63, 66, 68, 85, 102, 127, 128, 138, 154, 160, 161, 186, 190, 226, 230, 360, 380, 382, 389, 515, 524, 575, 581, 592, 594, 899, 936, 953, 982, 990, 1098, 1123, 1139]}, "(0, 0, ζ)": {"ζ = 0": [-15, 0, 0, 0, 24, 34, 58, 58, 67, 68, 70, 97, 106, 117, 124, 152, 154, 190, 201, 229, 276, 366, 373, 389, 392, 526, 533, 576, 577, 578, 578, 899, 901, 933, 943, 1002, 1016, 1166, 1174], "ζ = 1/4*": [-15, 11, 12, 24, 31, 34, 55, 55, 67, 68, 70, 88, 106, 117, 125, 152, 154, 190, 201, 232, 274, 366, 373, 389, 392, 526, 533, 576, 577, 578, 578, 899, 901, 933, 943, 1002, 1017, 1166, 1176], "ζ = 1/2": [-15, 18, 18, 22, 33, 51, 52, 53, 68, 69, 70, 72, 107, 118, 126, 152, 154, 190, 201, 235, 272, 366, 373, 389, 392, 526, 532, 576, 577, 578, 578, 899, 901, 933, 943, 1002, 1017, 1165, 1177]}}, "density_of_states": {"bin_width_cm-1": 100, "percent_of_modes": [28, 19, 7, 10, 0, 15, 0, 0, 0, 12, 2, 6], "percent_imaginary": "<0.1"}, "mean_frequency_cm-1": null, "zero_point_energy_meV_per_atom": null, "vibrational_entropy_J_per_K_mol_atoms": null, "isochoric_heat_capacity_J_per_K_mol_atoms": null}, "ground_state": {"method": "r²SCAN+U", "program": "our DFT code", "energy_above_hull_meV_per_atom": 0, "magnetic_order": "ferromagnetic", "kind_of_order_is_decided_in_this_method": false}, "notes_on_the_results": {"notes": ["The force constants are from frozen waves at 6 distinct wavevectors, on a superlattice that is at least 11 Å across. One more wave was calculated, where the interpolation was imaginary. 2 further waves were calculated apart, and the interpolation doesn't use them.", "For the interpolation, each force constant, apart from the dipoles' part, which is summed by Ewald's method, is shared among its pair's periodic images, with weights that fall as the seventh power of their distance, and the shares are then adjusted to meet Born and Huang's conditions of rotational invariance and zero stress. That leaves the modes at the superlattice's own wavevectors as they were calculated.", "Calculated apart, the lowest mode is 15i cm⁻¹ at q = (0, 0, 1/3), where the interpolation gives 15i, and 24 cm⁻¹ at q = (1/4, 0, 1/2), where the interpolation gives 25, and 16 cm⁻¹ at q = (1/6, 0, 0), where the interpolation gives 18.", "It isn't settled whether any mode is imaginary. The lowest calculated mode is 15i cm⁻¹ at q = (0, 0, 1/3). That mode's stiffness is within the calculation's noise of zero. It has 100% of its kinetic energy on O, and moves the atoms mostly perpendicular to c. O moves furthest.", "The sums over the modes don't count as values, since they need every mode to be real, which is in doubt. With every imaginary mode taken as a real one of the same size, the sums over the zone give a mean frequency of 393 cm⁻¹, a zero-point energy of 73.1 meV per atom, and at 298 K an entropy of 27.0 and a heat capacity of 18.1 J/(K·mol of atoms). The lowest gap in the spectrum runs from 277 to 360 cm⁻¹.", "The forces are those of its calculated ferromagnetic order at 0 K.", "Its d or f orbitals are ordered, and how its modes split depends on which of their states the search found.", "The dispersion's lines are in the reciprocal axes of the conventional cell, and run from Γ up to the wave that doubles the primitive cell. A point with * is interpolated, which is least sure for the lowest branches, and can make a real mode imaginary, or an imaginary one real. At ζ = 0 the longitudinal modes have their shift for that direction. The moments make some equivalent directions unlike. Each line is only one of those, and its indices don't say which. Here the interpolation may well make the lowest modes too soft.", "The remaining notes are on the crystal's structure and ground state.", "The magnetic order is undecided, since the lowest states are too close to rank with confidence.", "An order of the f orbitals strains the crystal by up to 0.6% and shifts atoms by up to 0.02 Å, which is averaged out in the structure that is given."]}, "run_times": {"this_property": ["Our DFT code, r²SCAN+U single point, 167 runs (spin-polarised): from 70 s (13 atoms, 96 k-points) to 42 min (78 atoms, 18 k-points) on 16 vCPUs (Intel Xeon), summing to 17 h.", "Our DFT code, PBEsol+U single point, 4 runs (13 atoms, spin-polarised): from 8 s (24 k-points, light settings) to 74 s (32 k-points) on 4 vCPUs (Intel Xeon), summing to 2.0 min.", "Our DFT code, PBEsol+U search for the lowest filling of the orbitals, 2 runs (13 atoms, 16 k-points, spin-polarised, light settings): 12 to 60 s each on 4 vCPUs (Intel Xeon).", "Our DFT code, PBEsol+U relaxation, 2 runs (13 atoms, spin-polarised): 44 s (160 k-points, 2 steps) and 2.4 min (32 k-points, 18 steps) on 16 vCPUs (Intel Xeon).", "Our DFT code, PBEsol+U single point with band energies, 3 runs (13 atoms, 160 k-points, spin-polarised): from 21 s (bands at 39 k-points) to 34 s (bands at 105 k-points) on 16 vCPUs (Intel Xeon), summing to 87 s.", "Our DFT code, PBEsol+U DFPT permittivity and Born charges with their ground state (13 atoms, 32 k-points, 32-point k-mesh for the field's response in a reduced basis, 192-point k-mesh for the sum of the electric susceptibility, spin-polarised): 2.2 min on 16 vCPUs (Intel Xeon).", "phonopy, phonon spectrum and thermal properties from given force constants (13 atoms): 6 s on 4 vCPUs (AMD EPYC).", "phonopy, phonon spectrum and thermal properties from given force constants (13 atoms): 19 s on 1 vCPU (Intel Xeon).", "phonopy, phonon density of states from given force constants (13 atoms): 7 s on 1 vCPU (Intel Xeon).", "phonopy, phonon dispersion from given force constants (13 atoms): 1 s on 1 vCPU (Intel Xeon).", "Together these used 272 vCPU-hours."]}}